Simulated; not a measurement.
{"material": "Pt₃Sn(111) on SiO₂(110) (rutile structure)", "family": "metal films on oxides and halides", "design": {"metal": "Pt3Sn(111)", "substrate": "r-SiO2(110)"}, "interface": "Pt₃Sn(111) on SiO₂(110) (rutile structure)", "metal_structure": "L1₂", "model": "A clean film on a clean face, at 0 K. It is strained to a common cell with at least six of its atoms to a layer, and never to a smaller one or a multiple of that, even where the two lattices match, so it usually meets the face at many different sites. The work of adhesion is the work to part them, or twice the metal's surface energy if that is less. The contact angle follows from it by the Young–Dupré equation.", "method": "r²SCAN+rVV10 with PAW at 450 eV, in the DFT code. The learned potential PET-MAD searched for the face's reconstruction and the film's placing, and DFT relaxed the lowest that it found, with the ceramic's lower half held and the film's outer layers rigid. There is no dipole correction. The ceramic's surface energy is the mean for slabs of six and of seven layers, which give 1.68 and 1.69 J/m², by r²SCAN+rVV10, with its own PAW datasets and a smooth cutoff centred on 540 eV. Those two had every atom free, 0.05 eV of smearing and a dipole correction. Each material's crystal, the ceramic's surface energy, the metal's and an insulator's band edges were calculated once beforehand, and aren't among this design's timed runs. The crystals and edges are from the DFT code, and a surface energy whose method isn't given above is from the DFT code.", "check_against_measurements": {"summary": "The work of adhesion was compared with published wetting, mostly read at second hand (Harding 1970, Ogino 1973, Li 1992, Gladkikh 2015, and others). Nearly all is of liquid drops, whose works were divided by 0.78, the median ratio of the liquids' measured tensions to the calculated surface energies. On 46 pairs, changes were 0.73 J/m² off, against 0.84 for predicting none, but changes of substrate alone were no better than predicting none, and Fe, Co and Ni on silica came out about 1 J/m² too low. So the least change is supported only for a change of metal. A single contact angle, fitted to all pairs, does better, at 0.60. Pairs that reacted in the laboratory were left out, though some are allowed here, such as Ti on MgO. The angle was not scored, and the height and the barrier are unchecked. Three pairs that were found later, on Y₂O₃ and BaTiO₃, were missed by 0.4 to 0.6 J/m², and leave those figures nearly as they are. Only 16 of the listed crystals were compared, so the rest are unchecked, as are films of Sb, Bi and compounds.", "properties": {"work of adhesion": {"bar": "missed, with an error in a change of 0.73 J/m² where at most 0.45 was allowed, and 73% of signs right where 80% were needed", "least_change_taken_as_resolved": "0.8 J/m²"}}, "failed": {"a work of adhesion's change between two substrates": "an error in a change of 0.68 J/m², against a bar of 0.45 and 0.60 for predicting no change"}}, "warnings": ["The film is perfectly ordered, and none of its elements is let gather at a face. Its contact angle is only formal."], "caution": "Some of these results are doubtful; see the notes after them.", "work_of_adhesion_J_per_m2": 0.75, "work_to_part_J_per_m2": 0.75, "work_to_part_before_sides_relax_J_per_m2": 2.12, "work_to_part_by_PET_MAD_J_per_m2": 0.25, "given_back_as_sides_relax_J_per_m2": {"film": 0.22, "ceramic": 1.15}, "contact_angle_degrees": 124, "metal_surface_energy_J_per_m2": 1.71, "ceramic_surface_energy_mean_of_both_faces_J_per_m2": 1.68, "first_layer_above_highest_ceramic_atom_angstrom": 2.18, "first_layer_to_nearest_ceramic_atom": {"Pt–O": {"least_angstrom": 2.22, "mean_angstrom": 2.83, "film_atoms": 12, "film_atoms_near_the_least": 2, "near_means_within_angstrom": 0.35}, "Pt–Si": {"least_angstrom": 2.37, "mean_angstrom": 3.44, "film_atoms": 12, "film_atoms_near_the_least": 2, "near_means_within_angstrom": 0.35}, "Sn–O": {"least_angstrom": 2.2, "mean_angstrom": 2.81, "film_atoms": 4, "film_atoms_near_the_least": 2, "near_means_within_angstrom": 0.35}, "Sn–Si": {"least_angstrom": 3.33, "mean_angstrom": 3.52, "film_atoms": 4, "film_atoms_near_the_least": 3, "near_means_within_angstrom": 0.35}}, "in_the_top_angstrom_of_a_cell_of_the_bare_face": "1 O and 1 Si", "area_angstrom2": 110.3, "film_principal_strains": [0.0414, -0.0492], "angle_as_laid_between_film_shortest_in_plane_bond_and_face_shortest_repeat_degrees": 32.3, "k_mesh": [4, 2, 1], "electron_barrier_with_HSE06_edges_eV": 4.2, "ceramic_HSE06_gap_on_its_mesh_eV": 7.74, "barrier_range_over_the_middle_atoms_eV": 3.48, "barrier_definition": "The bulk's HSE06 conduction edge, lined up on the electrostatic potential at the slab's middle atoms, less the slab's r²SCAN+rVV10 Fermi level. The range is the span of those atoms' line-ups. That span is between single sites of a thin, relaxed slab, and isn't the mean's error. In 173 test designs the innermost atoms alone moved the mean by at most about 0.25 eV.", "bulk_HSE06_and_r2SCAN_edges_seconds_on_16_CPUs": 4, "crystals": ["SiO₂ is indexed in P42/mnm, with a = 4.175 Å, c = 2.668 Å, as DFT relaxed it. It started from the Crystallography Open Database's entry 9005796, which PET-MAD relaxed first.", "Pt₃Sn is indexed in Pm-3m, with a = 4.010 Å, as DFT relaxed it. It started from the Crystallography Open Database's entry 1523555, which PET-MAD relaxed first."], "structure_relaxed_by_PET_MAD": {"cell_angstrom": [[-5.905, 0.0, 0.0], [0.0, -18.675, 0.0], [0.0, 0.0, 29.059]], "elements": ["O", "O", "O", "O", "O", "O", "O", "Si", "Si", "Si", "Si", "Si", "Si", "Si", "O", "O", "O", "O", "O", "O", "O", "O", "O", "O", "O", "O", "O", "O", "Si", "Si", "Si", "Si", "Si", "Si", "Si", "O", "O", "O", "O", "O", "O", "O", "O", "O", "O", "O", "O", "O", "O", "Si", "Si", "Si", "Si", "Si", "Si", "Si", "O", "O", "O", "O", "O", "O", "O", "O", "O", "O", "O", "O", "O", "O", "Si", "Si", "Si", "Si", "Si", "Si", "Si", "O", "O", "O", "O", "O", "O", "O", "O", "O", "O", "O", "O", "O", "O", "Si", "Si", "Si", "Si", "Si", "Si", "Si", "O", "O", "O", "O", "O", "O", "O", "O", "O", "O", "O", "O", "O", "O", "Si", "Si", "Si", "Si", "Si", "Si", "Si", "O", "O", "O", "O", "O", "O", "O", "Pt", "Pt", "Pt", "Pt", "Pt", "Pt", "Pt", "Pt", "Pt", "Pt", "Pt", "Pt", "Sn", "Sn", "Sn", "Sn", "Pt", "Pt", "Pt", "Pt", "Pt", "Pt", "Pt", "Pt", "Pt", "Pt", "Pt", "Pt", "Sn", "Sn", "Sn", "Sn", "Pt", "Pt", "Pt", "Pt", "Pt", "Pt", "Pt", "Pt", "Pt", "Pt", "Pt", "Pt", "Sn", "Sn", "Sn", "Sn", "Pt", "Pt", "Pt", "Pt", "Pt", "Pt", "Pt", "Pt", "Pt", "Pt", "Pt", "Pt", "Sn", "Sn", "Sn", "Sn"], "positions_angstrom": [[-2.952, -16.011, 5.5], [-2.952, -13.343, 5.5], [-2.952, -10.675, 5.5], [-2.952, -8.007, 5.5], [-2.952, -5.339, 5.5], [-2.952, -2.671, 5.5], [-2.952, -0.003, 5.5], [-2.952, -14.676, 6.499], [-2.952, -12.009, 6.499], [-2.952, -9.341, 6.499], [-2.952, -6.673, 6.499], [-2.952, -4.005, 6.499], [-2.952, -1.337, 6.499], [-2.952, -17.344, 6.499], [-4.816, -14.676, 6.539], [-4.816, -12.008, 6.539], [-4.816, -9.34, 6.539], [-4.816, -6.672, 6.539], [-4.816, -4.004, 6.539], [-4.816, -1.336, 6.539], [-4.816, -17.343, 6.539], [-1.088, -14.676, 6.538], [-1.088, -12.008, 6.538], [-1.088, -9.34, 6.538], [-1.088, -6.672, 6.538], [-1.088, -4.004, 6.538], [-1.088, -1.336, 6.538], [-1.088, -17.343, 6.538], [-5.904, -16.009, 6.781], [-5.904, -13.341, 6.781], [-5.904, -10.674, 6.781], [-5.904, -8.006, 6.781], [-5.904, -5.338, 6.781], [-5.904, -2.67, 6.781], [-5.904, -0.002, 6.781], [-2.952, -16.008, 7.809], [-2.952, -13.34, 7.809], [-2.952, -10.672, 7.809], [-2.952, -8.004, 7.809], [-2.952, -5.337, 7.809], [-2.952, -2.669, 7.809], [-2.952, -0.001, 7.809], [-0.0, -16.008, 8.478], [-0.0, -13.34, 8.478], [-0.0, -10.672, 8.478], [-0.0, -8.004, 8.478], [-0.0, -5.336, 8.478], [-0.0, -2.668, 8.478], [-0.0, -0.001, 8.478], [0.0, -14.674, 9.617], [0.0, -12.006, 9.617], [0.0, -9.338, 9.617], [0.0, -6.67, 9.617], [0.0, -4.002, 9.617], [0.0, -1.334, 9.617], [0.0, -17.342, 9.617], [-1.806, -14.674, 9.617], [-1.806, -12.006, 9.617], [-1.806, -9.338, 9.617], [-1.806, -6.67, 9.617], [-1.806, -4.002, 9.617], [-1.806, -1.334, 9.617], [-1.806, -17.342, 9.617], [-4.099, -14.674, 9.617], [-4.099, -12.006, 9.617], [-4.099, -9.338, 9.617], [-4.099, -6.67, 9.617], [-4.099, -4.002, 9.617], [-4.099, -1.334, 9.617], [-4.099, -17.342, 9.617], [-2.952, -16.008, 9.617], [-2.952, -13.34, 9.617], [-2.952, -10.672, 9.617], [-2.952, -8.004, 9.617], [-2.952, -5.336, 9.617], [-2.952, -2.668, 9.617], [-2.952, 0.0, 9.617], [-5.906, -16.007, 10.777], [-5.907, -13.342, 10.778], [-5.906, -10.67, 10.777], [-5.906, -8.004, 10.777], [-5.905, -5.335, 10.774], [-5.904, -2.668, 10.774], [-5.904, -0.002, 10.774], [-2.951, -16.007, 11.483], [-2.949, -13.341, 11.461], [-2.95, -10.669, 11.463], [-2.951, -8.002, 11.483], [-2.953, -5.333, 11.449], [-2.954, -2.667, 11.481], [-2.953, -0.002, 11.45], [-2.95, -14.659, 12.727], [-2.951, -12.004, 12.74], [-2.951, -9.351, 12.728], [-2.952, -6.641, 12.68], [-2.952, -3.992, 12.747], [-2.951, -1.341, 12.747], [-2.951, -17.369, 12.682], [-4.809, -14.68, 12.723], [-4.811, -12.004, 12.718], [-4.81, -9.33, 12.723], [-4.812, -6.664, 12.712], [-4.812, -4.001, 12.724], [-4.813, -1.334, 12.725], [-4.811, -17.345, 12.711], [-1.09, -14.681, 12.733], [-1.09, -12.004, 12.731], [-1.092, -9.329, 12.73], [-1.092, -6.664, 12.713], [-1.092, -4.001, 12.72], [-1.093, -1.334, 12.719], [-1.092, -17.346, 12.711], [0.001, -16.014, 12.466], [0.002, -13.341, 12.463], [0.001, -10.668, 12.462], [0.0, -7.997, 12.466], [0.0, -5.331, 12.458], [-0.0, -2.667, 12.462], [-0.0, -0.004, 12.459], [-2.95, -16.041, 13.777], [-2.952, -13.343, 13.768], [-2.952, -10.664, 13.771], [-2.952, -7.969, 13.777], [-2.95, -5.343, 13.754], [-2.95, -2.668, 13.795], [-2.949, 0.008, 13.755], [-10.261, -18.774, 16.702], [-7.389, -32.896, 16.732], [-10.323, -28.191, 16.737], [-7.361, -23.573, 16.69], [-9.067, -21.346, 16.587], [-6.113, -35.337, 16.603], [-9.044, -30.692, 16.679], [-6.111, -26.031, 16.605], [-7.391, -19.118, 16.65], [-10.34, -33.18, 16.68], [-7.395, -28.49, 16.675], [-10.264, -23.933, 16.641], [-5.858, -21.334, 16.472], [-8.767, -35.273, 16.054], [-5.842, -30.684, 16.472], [-8.762, -26.106, 16.047], [-7.397, -20.794, 18.906], [-10.343, -34.802, 18.929], [-7.393, -30.123, 18.939], [-10.344, -25.458, 18.942], [-5.838, -23.05, 18.929], [-8.801, -18.382, 18.972], [-5.862, -32.388, 18.972], [-8.811, -27.712, 18.965], [-10.404, -20.639, 18.912], [-7.45, -34.664, 18.955], [-10.421, -29.978, 18.958], [-7.453, -25.307, 18.952], [-8.942, -23.012, 18.856], [-5.986, -18.348, 18.862], [-8.947, -32.358, 18.903], [-6.0, -27.666, 18.888], [-10.334, -22.345, 21.244], [-7.382, -36.352, 21.244], [-10.334, -31.683, 21.244], [-7.382, -27.014, 21.244], [-5.905, -20.011, 21.244], [-8.858, -34.017, 21.244], [-5.905, -29.348, 21.244], [-8.858, -24.68, 21.244], [-7.382, -22.345, 21.244], [-10.334, -36.352, 21.244], [-7.382, -31.683, 21.244], [-10.334, -27.014, 21.244], [-8.858, -20.011, 21.244], [-5.905, -34.017, 21.244], [-8.858, -29.348, 21.244], [-5.905, -24.68, 21.244], [-10.334, -19.232, 23.559], [-7.382, -33.239, 23.559], [-10.334, -28.57, 23.559], [-7.382, -23.901, 23.559], [-8.858, -21.567, 23.559], [-5.905, -35.574, 23.559], [-8.858, -30.905, 23.559], [-5.905, -26.236, 23.559], [-7.382, -19.232, 23.559], [-10.334, -33.239, 23.559], [-7.382, -28.57, 23.559], [-10.334, -23.901, 23.559], [-5.905, -21.567, 23.559], [-8.858, -35.574, 23.559], [-5.905, -30.905, 23.559], [-8.858, -26.236, 23.559]]}, "structure_relaxed_by_DFT": {"cell_angstrom": [[-5.905, 0.0, 0.0], [0.0, -18.675, 0.0], [0.0, 0.0, 29.059]], "elements": ["O", "O", "O", "O", "O", "O", "O", "Si", "Si", "Si", "Si", "Si", "Si", "Si", "O", "O", "O", "O", "O", "O", "O", "O", "O", "O", "O", "O", "O", "O", "Si", "Si", "Si", "Si", "Si", "Si", "Si", "O", "O", "O", "O", "O", "O", "O", "O", "O", "O", "O", "O", "O", "O", "Si", "Si", "Si", "Si", "Si", "Si", "Si", "O", "O", "O", "O", "O", "O", "O", "O", "O", "O", "O", "O", "O", "O", "Si", "Si", "Si", "Si", "Si", "Si", "Si", "O", "O", "O", "O", "O", "O", "O", "O", "O", "O", "O", "O", "O", "O", "Si", "Si", "Si", "Si", "Si", "Si", "Si", "O", "O", "O", "O", "O", "O", "O", "O", "O", "O", "O", "O", "O", "O", "Si", "Si", "Si", "Si", "Si", "Si", "Si", "O", "O", "O", "O", "O", "O", "O", "Pt", "Pt", "Pt", "Pt", "Pt", "Pt", "Pt", "Pt", "Pt", "Pt", "Pt", "Pt", "Sn", "Sn", "Sn", "Sn", "Pt", "Pt", "Pt", "Pt", "Pt", "Pt", "Pt", "Pt", "Pt", "Pt", "Pt", "Pt", "Sn", "Sn", "Sn", "Sn", "Pt", "Pt", "Pt", "Pt", "Pt", "Pt", "Pt", "Pt", "Pt", "Pt", "Pt", "Pt", "Sn", "Sn", "Sn", "Sn", "Pt", "Pt", "Pt", "Pt", "Pt", "Pt", "Pt", "Pt", "Pt", "Pt", "Pt", "Pt", "Sn", "Sn", "Sn", "Sn"], "positions_angstrom": [[-2.952, -16.011, 5.5], [-2.952, -13.343, 5.5], [-2.952, -10.675, 5.5], [-2.952, -8.007, 5.5], [-2.952, -5.339, 5.5], [-2.952, -2.671, 5.5], [-2.952, -0.003, 5.5], [-2.952, -14.676, 6.499], [-2.952, -12.009, 6.499], [-2.952, -9.341, 6.499], [-2.952, -6.673, 6.499], [-2.952, -4.005, 6.499], [-2.952, -1.337, 6.499], [-2.952, -17.344, 6.499], [-4.816, -14.676, 6.539], [-4.816, -12.008, 6.539], [-4.816, -9.34, 6.539], [-4.816, -6.672, 6.539], [-4.816, -4.004, 6.539], [-4.816, -1.336, 6.539], [-4.816, -17.343, 6.539], [-1.088, -14.676, 6.538], [-1.088, -12.008, 6.538], [-1.088, -9.34, 6.538], [-1.088, -6.672, 6.538], [-1.088, -4.004, 6.538], [-1.088, -1.336, 6.538], [-1.088, -17.343, 6.538], [-5.904, -16.009, 6.781], [-5.904, -13.341, 6.781], [-5.904, -10.674, 6.781], [-5.904, -8.006, 6.781], [-5.904, -5.338, 6.781], [-5.904, -2.67, 6.781], [-5.904, -0.002, 6.781], [-2.952, -16.008, 7.809], [-2.952, -13.34, 7.809], [-2.952, -10.672, 7.809], [-2.952, -8.004, 7.809], [-2.952, -5.337, 7.809], [-2.952, -2.669, 7.809], [-2.952, -0.001, 7.809], [-0.0, -16.008, 8.478], [-0.0, -13.34, 8.478], [-0.0, -10.672, 8.478], [-0.0, -8.004, 8.478], [-0.0, -5.336, 8.478], [-0.0, -2.668, 8.478], [-0.0, -0.001, 8.478], [0.0, -14.674, 9.617], [0.0, -12.006, 9.617], [0.0, -9.338, 9.617], [0.0, -6.67, 9.617], [0.0, -4.002, 9.617], [0.0, -1.334, 9.617], [0.0, -17.342, 9.617], [-1.806, -14.674, 9.617], [-1.806, -12.006, 9.617], [-1.806, -9.338, 9.617], [-1.806, -6.67, 9.617], [-1.806, -4.002, 9.617], [-1.806, -1.334, 9.617], [-1.806, -17.342, 9.617], [-4.099, -14.674, 9.617], [-4.099, -12.006, 9.617], [-4.099, -9.338, 9.617], [-4.099, -6.67, 9.617], [-4.099, -4.002, 9.617], [-4.099, -1.334, 9.617], [-4.099, -17.342, 9.617], [-2.952, -16.008, 9.617], [-2.952, -13.34, 9.617], [-2.952, -10.672, 9.617], [-2.952, -8.004, 9.617], [-2.952, -5.336, 9.617], [-2.952, -2.668, 9.617], [-2.952, 0.0, 9.617], [-5.904, -16.006, 10.729], [-5.902, -13.331, 10.761], [-5.903, -10.679, 10.764], [-5.906, -8.001, 10.711], [-5.907, -5.31, 10.753], [-5.906, -2.67, 10.752], [-5.904, -0.03, 10.75], [-2.945, -16.005, 11.453], [-2.944, -13.338, 11.456], [-2.946, -10.67, 11.45], [-2.949, -8.002, 11.464], [-2.951, -5.315, 11.449], [-2.957, -2.669, 11.464], [-2.948, -0.025, 11.42], [-2.936, -14.663, 12.675], [-2.942, -12.0, 12.7], [-2.942, -9.349, 12.686], [-2.961, -6.653, 12.629], [-2.959, -3.994, 12.681], [-2.95, -1.327, 12.682], [-2.948, -17.37, 12.612], [-4.782, -14.656, 12.756], [-4.805, -12.003, 12.7], [-4.788, -9.346, 12.772], [-4.791, -6.63, 12.687], [-4.816, -3.989, 12.682], [-4.808, -1.351, 12.683], [-4.776, -17.388, 12.654], [-1.095, -14.658, 12.766], [-1.088, -12.004, 12.691], [-1.096, -9.34, 12.778], [-1.121, -6.618, 12.722], [-1.107, -3.997, 12.682], [-1.1, -1.348, 12.673], [-1.108, -17.388, 12.673], [0.024, -16.048, 13.108], [0.008, -13.366, 12.444], [0.006, -10.631, 12.448], [0.02, -7.976, 13.214], [-0.007, -5.364, 12.436], [-0.009, -2.67, 12.441], [0.005, 0.018, 12.436], [-2.931, -16.057, 13.718], [-2.946, -13.336, 13.76], [-2.941, -10.679, 13.748], [-2.94, -7.954, 13.736], [-2.999, -5.307, 13.749], [-2.942, -2.666, 13.757], [-2.954, -0.01, 13.712], [-10.055, -18.714, 16.059], [-7.055, -32.843, 16.092], [-10.1, -28.233, 16.146], [-6.962, -23.583, 16.036], [-8.702, -21.255, 15.974], [-5.78, -35.144, 15.467], [-8.665, -30.644, 16.164], [-5.788, -26.085, 15.518], [-7.0, -18.967, 16.015], [-10.045, -33.056, 16.035], [-7.021, -28.464, 16.05], [-9.937, -23.921, 15.863], [-5.556, -21.269, 15.985], [-8.465, -35.242, 15.824], [-5.524, -30.652, 15.997], [-8.457, -26.123, 15.867], [-7.114, -20.751, 18.242], [-10.032, -34.741, 18.246], [-7.063, -30.034, 18.338], [-10.034, -25.387, 18.233], [-5.455, -22.988, 18.256], [-8.466, -18.318, 18.328], [-5.531, -32.33, 18.344], [-8.469, -27.633, 18.324], [-10.013, -20.585, 18.295], [-7.046, -34.641, 18.299], [-10.029, -29.928, 18.381], [-7.031, -25.262, 18.289], [-8.589, -23.014, 18.215], [-5.628, -18.31, 18.249], [-8.582, -32.351, 18.327], [-5.642, -27.614, 18.293], [-10.0, -22.239, 20.615], [-7.048, -36.246, 20.615], [-10.0, -31.577, 20.615], [-7.048, -26.908, 20.615], [-5.572, -19.905, 20.615], [-8.524, -33.911, 20.615], [-5.572, -29.242, 20.615], [-8.524, -24.574, 20.615], [-7.048, -22.239, 20.615], [-10.0, -36.246, 20.615], [-7.048, -31.577, 20.615], [-10.0, -26.908, 20.615], [-8.524, -19.905, 20.615], [-5.572, -33.911, 20.615], [-8.524, -29.242, 20.615], [-5.572, -24.574, 20.615], [-10.0, -19.127, 22.93], [-7.048, -33.133, 22.93], [-10.0, -28.464, 22.93], [-7.048, -23.796, 22.93], [-8.524, -21.461, 22.93], [-5.572, -35.468, 22.93], [-8.524, -30.799, 22.93], [-5.572, -26.13, 22.93], [-7.048, -19.127, 22.93], [-10.0, -33.133, 22.93], [-7.048, -28.464, 22.93], [-10.0, -23.796, 22.93], [-5.572, -21.461, 22.93], [-8.524, -35.468, 22.93], [-5.572, -30.799, 22.93], [-8.524, -26.13, 22.93]]}, "notes_on_the_results": {"warnings": ["The film lies on a thinner slab than the surface energy is for, and wasn't tried on a thicker one."]}, "run_times": ["search of a film's placings with PET-MAD (190 atoms): 167 s on 16 vCPUs (AMD EPYC).", "r²SCAN+rVV10 relaxation of a slab, 5 runs (64 to 190 atoms): 92 to 4,661 s each on 16 vCPUs (AMD EPYC).", "r²SCAN+rVV10 levels of a slab (190 atoms): 148 s on 16 vCPUs (Intel Xeon)."]}